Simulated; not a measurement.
{"formula": "CuB2C8N8", "space_group": "C2/m", "property": "electric field gradients and quadrupole couplings", "method": {"name": "r²SCAN+rVV10", "program": "dft", "known_error": "In our tests on 74 crystals, none a known magnet or with a U, 83 quadrupole couplings lay typically 10% from the measured ones, but small ones can be far off, and in four salts with nearly degenerate d orbitals Fe's Mössbauer splittings were mostly 1.6 to 3 times too large."}, "notes": ["The gradients are for atoms at rest. Vzz is the tensor's principal value of largest size. A coupling is the size of eQVzz/h, for the isotope's tabulated quadrupole moment Q (Stone, IAEA, INDC(NDS)-0833, 2021). A site's number counts its element's sites in the structure's order.", "The gradients are those of the magnetic state, whose order, uneven filling of the orbitals or slight distortion can give a site a gradient or an asymmetry that the structure's symmetry forbids. Where it makes a site's atoms differ, the largest is given. An NQR line leaves out the hyperfine field of that order, which would split it.", "The remaining notes are on the crystal's structure and ground state.", "Without a U, the gap in r²SCAN+rVV10 of a compound with moments on an open d shell can be several times too narrow.", "r²SCAN+rVV10 can choose the wrong magnetic order, or give one to a crystal that really has none."], "caution": "Some of these results are doubtful; see the notes after them.", "structure": {"cell": {"a": 13.084, "b": 7.255, "c": 5.898, "beta": 93.91}, "sites": [["Cu", "2a", 0, 0, 0], ["B", "4i", 0.3321, 0, 0.6398], ["C", "4i", 0.2168, 0, 0.7047], ["C", "4i", 0.3364, 0, 0.3727], ["C", "8j", 0.1119, 0.3225, 0.2558], ["N", "4i", 0.1324, 0, 0.7486], ["N", "4i", 0.3382, 0, 0.1776], ["N", "8j", 0.0717, 0.1939, 0.1799]], "relaxed_in": "r²SCAN+rVV10", "starting_structure": "a calculated one from the Materials Project"}, "values": {"sites": {"Cu": {"Vzz_1e21_V_per_m2": -18.9, "asymmetry": 0.02, "Vzz_axis": "at 90° to its shortest bond (to N)", "isotope": "63Cu", "quadrupole_coupling_size_MHz": 100, "highest_NQR_line_MHz": 50.2}, "B": {"Vzz_1e21_V_per_m2": -0.21, "asymmetry": 0.96, "isotope": "11B", "quadrupole_coupling_size_MHz": 0.208, "highest_NQR_line_MHz": 0.119}, "C1": {"Vzz_1e21_V_per_m2": -4.57, "asymmetry": 0.03}, "C2": {"Vzz_1e21_V_per_m2": -4.39, "asymmetry": 0.02}, "C3": {"Vzz_1e21_V_per_m2": -4.79, "asymmetry": 0.02}, "N1": {"Vzz_1e21_V_per_m2": -8.24, "asymmetry": 0.07, "isotope": "14N", "quadrupole_coupling_size_MHz": 4.07, "highest_NQR_line_MHz": 3.13}, "N2": {"Vzz_1e21_V_per_m2": -9.43, "asymmetry": 0.0, "isotope": "14N", "quadrupole_coupling_size_MHz": 4.66, "highest_NQR_line_MHz": 3.5}, "N3": {"Vzz_1e21_V_per_m2": -5.65, "asymmetry": 0.13, "isotope": "14N", "quadrupole_coupling_size_MHz": 2.79, "highest_NQR_line_MHz": 2.18}}}, "ground_state": {"method": "r²SCAN+rVV10", "program": "dft", "energy_above_hull_meV_per_atom": 633, "magnetic_order": "ferromagnetic", "kind_of_order_is_decided_in_this_method": false}, "notes_on_the_results": {"notes": ["By Löwdin's projections, Cu's d orbitals hold 9.20 electrons, and dxy + dx²−y² − (dxz + dyz)/2 − dz² is −0.67, with z along the axis of Vzz. These counts move charge from anions to cations, so they compare only between sites with like neighbours, and to about 0.03 electron. A positive imbalance makes Vzz more positive, but uneven p orbitals, which aren't counted, often outweigh it.", "Where the asymmetry is near 1, Vzz's sign and axis say little.", "The remaining notes are on the crystal's structure and ground state.", "The magnetic order is undecided, since the lowest states are too close to rank with confidence."]}, "run_times": {"this_property": ["r²SCAN+rVV10 single point with electric field gradients (19 atoms, 240 k-points, spin-polarised): 27 s on 16 vCPUs (AMD EPYC).", "r²SCAN+rVV10 single point (19 atoms, 240 k-points, spin-polarised): 42 s on 16 vCPUs (AMD EPYC).", "Together these used 18 vCPU-minutes."]}}